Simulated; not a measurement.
{"material": "amorphous SiO₂/largely crystalline HfO₂ with an oxide layer of 75% Li and 25% W", "family": "dipole layers between amorphous silica and largely crystalline hafnia", "design": {"dopant": "Li", "codopant": "W", "share": 25}, "added_cations_1e14_per_cm2": {"Li": 5.44, "W": 1.81}, "method": "Learned potentials made this structure. NEP89 quenched the two films, and PET-MAD relaxed them, and then, with every mass set to 25 u, melted the middle of the stack at 5000 K, held it at 3200 K for 4.5 ps, cooled it to 1400 K in 9 ps and then to 100 K, and relaxed it. r²SCAN at 500 eV (PAW, Γ point, dipole correction) then relaxed it for up to 12 steps, towards 0.12 eV/Å. Atoms tagged 0 stayed where the potentials put them, and those tagged 2 moved as one body. The undoped stacks' and crystalline oxides' values were calculated beforehand in the DFT code, with the same PAW files. A threshold shift is the vacuum step of a blank, which is the same stack with a layer of HfO₂, less this stack's.", "check_against_measurements": "This method missed its check: for six elements, differences between mean shifts were 0.32 V off, where 0.25 was allowed and predicting no change gives 0.44. That supports a large change's direction, and not its size. The other quantities are unchecked. No measured shift was compared for Li. No measured shift was compared for W.", "limits": "There is no silicon channel, gate metal or fixed charge, and the layer was put at the interface by hand. The potentials have no explicit long-range electrostatics. PET-MAD's energies favour large dipoles more than r²SCAN's do, so it probably exaggerates differences between layers. The slab's free faces can set its gap. The melt's height is fixed by an assumed volume for each oxide, which the added thickness mostly repeats.", "note": "This is one small glass. Its step scatters from glass to glass by 0.6 to 1.2 V, depending on the layer, so only the mean of many is a prediction. A state's shares are as the DFT code divides it among the atoms, and another division would give other shares.", "zero_of_the_shifts": "The blank only adds HfO₂ to HfO₂, which should shift nothing, yet its vacuum step lies 0.26 ± 0.05 V from that of the stack with no layer, for an unknown cause. So the zero of these shifts is unsure by about that much, and those from the blank were mostly more negative than the measured ones.", "threshold_shift_of_all_cells_V": {"mean": -0.741, "standard_error": 0.079, "cells": 127, "mean_from_the_stack_with_no_layer": -0.474}, "r2SCAN": {"vacuum_step_hafnia_less_silica_eV": -1.108, "slab_gap_eV": 3.888, "highest_filled_state_shares": {"O": 0.92, "Si": 0.02, "Hf": 0.04, "Li": 0.02, "W": 0.0}, "lowest_empty_state_shares": {"O": 0.43, "Si": 0.0, "Hf": 0.14, "Li": 0.01, "W": 0.42}, "threshold_shift_V": -0.063, "largest_force_left_eV_per_angstrom": 0.101, "dopants": {"Li": {"effective_coordination_number": 2.44, "oxygen_bond_angstrom": 1.897, "share_of_its_oxygens_on_Si": 0.38, "share_of_its_oxygens_on_Hf": 0.46}, "W": {"effective_coordination_number": 4.06, "oxygen_bond_angstrom": 1.811, "share_of_its_oxygens_on_Si": 0.0, "share_of_its_oxygens_on_Hf": 0.56}}, "Si_O_Si_bridges": 46, "oxygens_on_one_Si": 4, "O_O_bonds": 0}, "structure_from_the_learned_potentials": {"cell_angstrom": [10.5, 10.5, 28.0], "elements": "O O O O O Si Si O O O O O O O Si O O Si O O O Si Si Si Si O O Si O O O Si O Si O O O O O O O Si O O O Si O Si O O Si Si O O Si O Si O O Si Si O O O Si O Si O O Si O Si Hf Hf Hf Hf Hf O O O O Hf O O Hf O Hf Hf Hf O O O O Hf O Hf O O O O O O O O O O O O O O O Hf Hf O Hf O Hf O O O Hf O Hf O O O O Hf O Hf O Hf Hf Hf O O O O O O O O O Hf Li Li W O O W O O Li O O Li O Li O Li O", "tags": "11101111001111100001111010001011000001101101100001000001001011000110000121212121212221212211122211122221221121121221221211112211111121221221221111111111111111111", "positions_angstrom": [[2.647, 8.231, 10.636], [4.315, 10.073, 11.534], [2.007, 4.658, 10.11], [6.349, 4.383, 5.761], [6.986, 8.955, 9.312], [3.783, 8.541, 11.804], [1.366, 4.902, 11.634], [4.975, 7.5, 11.553], [3.03, 7.819, 6.113], [0.044, 4.913, 8.491], [10.285, 0.231, 10.021], [7.848, 3.344, 12.15], [8.223, 10.022, 11.455], [6.128, 5.217, 11.65], [3.459, 0.86, 10.992], [4.617, 9.996, 6.282], [5.6, 1.878, 5.767], [1.66, 4.864, 8.548], [2.139, 3.711, 7.516], [0.884, 6.351, 11.998], [7.595, 7.437, 11.43], [6.319, 3.614, 11.641], [2.484, 9.195, 9.346], [7.954, 4.515, 6.025], [6.224, 6.654, 10.979], [3.749, 8.804, 8.462], [10.024, 2.492, 7.447], [2.183, 3.877, 5.895], [6.318, 3.024, 10.114], [4.959, 3.397, 7.841], [0.133, 9.452, 12.406], [9.315, 2.992, 11.489], [3.728, 3.622, 5.465], [8.817, 10.15, 6.161], [9.662, 0.844, 5.43], [1.021, 2.878, 5.299], [1.15, 9.013, 8.46], [5.071, 3.12, 12.598], [6.292, 6.515, 9.353], [2.187, 6.271, 7.953], [0.058, 3.928, 11.904], [3.476, 3.038, 13.074], [5.723, 0.973, 8.24], [9.462, 8.345, 9.802], [2.408, 0.191, 9.961], [6.803, 7.678, 8.312], [1.872, 5.429, 5.486], [10.202, 9.527, 8.944], [5.679, 7.827, 7.143], [2.937, 1.628, 12.347], [5.149, 3.364, 6.213], [10.038, 2.383, 5.819], [9.385, 9.998, 7.663], [8.171, 4.303, 7.641], [5.798, 0.552, 6.658], [4.106, 1.977, 10.042], [9.48, 3.697, 8.389], [8.848, 3.365, 5.279], [9.703, 1.55, 12.165], [4.233, 8.568, 6.948], [8.046, 8.724, 10.536], [9.172, 3.089, 9.863], [7.244, 10.468, 6.278], [8.555, 5.945, 5.509], [9.135, 7.288, 6.228], [2.628, 4.323, 12.567], [5.308, 2.346, 9.036], [8.223, 7.359, 7.587], [0.26, 7.228, 6.406], [1.817, 6.752, 6.441], [8.934, 8.699, 5.427], [9.805, 0.029, 11.591], [1.125, 1.332, 22.285], [5.418, 4.859, 18.618], [3.719, 3.082, 21.2], [0.238, 8.314, 18.595], [8.967, 6.582, 21.177], [4.019, 3.074, 18.98], [2.603, 4.83, 20.904], [3.974, 6.692, 18.92], [7.848, 4.832, 20.892], [3.172, 3.027, 16.755], [5.09, 3.086, 22.673], [7.532, 10.076, 22.71], [6.384, 1.33, 22.296], [9.226, 10.101, 19.072], [3.72, 6.583, 21.197], [1.779, 8.212, 14.863], [8.965, 10.081, 21.176], [2.276, 3.079, 22.721], [6.914, 4.981, 16.958], [1.786, 8.225, 17.105], [0.086, 7.418, 14.605], [6.384, 4.831, 22.293], [10.334, 3.081, 22.652], [1.129, 4.829, 22.287], [5.696, 3.091, 15.492], [2.072, 10.165, 15.402], [9.3, 8.302, 17.189], [5.129, 1.338, 20.714], [5.13, 8.332, 20.713], [7.533, 6.582, 22.708], [2.275, 6.582, 22.713], [3.996, 10.055, 19.06], [7.849, 8.331, 20.889], [10.376, 1.335, 20.695], [6.97, 1.32, 17.094], [9.638, 3.059, 18.914], [10.377, 8.336, 20.697], [1.206, 6.511, 18.831], [4.19, 1.254, 17.022], [6.386, 8.329, 22.292], [8.034, 6.644, 17.484], [7.532, 3.083, 22.71], [1.128, 8.333, 22.284], [4.177, 4.837, 17.026], [3.718, 10.085, 21.196], [5.088, 10.085, 22.668], [4.776, 10.2, 14.387], [2.274, 10.082, 22.717], [2.694, 10.266, 17.294], [9.201, 6.536, 19.112], [5.423, 1.331, 18.623], [6.523, 3.147, 18.522], [10.335, 6.583, 22.651], [5.089, 6.583, 22.673], [1.655, 4.444, 17.332], [5.372, 8.389, 18.615], [7.357, 9.881, 15.275], [2.665, 6.273, 17.379], [2.832, 6.584, 15.411], [10.49, 4.872, 18.5], [8.966, 3.082, 21.177], [0.007, 1.232, 18.484], [2.601, 1.334, 20.902], [10.377, 4.83, 20.699], [1.716, 1.729, 17.442], [2.604, 8.335, 20.903], [5.127, 4.836, 20.714], [9.592, 0.742, 16.797], [10.333, 10.087, 22.65], [7.848, 1.331, 20.898], [6.509, 6.602, 18.904], [8.067, 10.002, 17.294], [4.326, 6.266, 14.365], [3.118, 0.607, 14.184], [5.722, 9.068, 15.307], [9.544, 5.42, 16.854], [8.5, 3.027, 15.456], [7.091, 3.117, 16.488], [1.252, 10.074, 18.741], [2.946, 8.336, 13.151], [9.43, 1.427, 15.057], [4.414, 8.91, 16.766], [5.724, 7.555, 14.43], [10.328, 5.731, 15.208], [6.753, 8.212, 17.01], [1.262, 8.085, 11.825], [3.168, 2.822, 14.67], [9.92, 7.492, 12.89], [6.546, 10.058, 18.77]]}, "structure_after_r2SCAN": {"cell_angstrom": [10.5, 10.5, 28.0], "elements": "O O O O O Si Si O O O O O O O Si O O Si O O O Si Si Si Si O O Si O O O Si O Si O O O O O O O Si O O O Si O Si O O Si Si O O Si O Si O O Si Si O O O Si O Si O O Si O Si Hf Hf Hf Hf Hf O O O O Hf O O Hf O Hf Hf Hf O O O O Hf O Hf O O O O O O O O O O O O O O O Hf Hf O Hf O Hf O O O Hf O Hf O O O O Hf O Hf O Hf Hf Hf O O O O O O O O O Hf Li Li W O O W O O Li O O Li O Li O Li O", "tags": "11101111001111100001111010001011000001101101100001000001001011000110000121212121212221212211122211122221221121121221221211112211111121221221221111111111111111111", "positions_angstrom": [[2.675, 8.244, 10.616], [4.471, 10.056, 11.328], [2.07, 4.649, 10.088], [6.349, 4.383, 5.761], [6.973, 8.936, 9.331], [3.929, 8.546, 11.648], [1.496, 4.836, 11.636], [5.041, 7.423, 11.427], [3.03, 7.819, 6.113], [0.044, 4.913, 8.491], [10.294, 0.231, 10.008], [7.972, 3.336, 12.11], [8.261, 9.993, 11.457], [6.209, 5.164, 11.603], [3.545, 0.849, 10.921], [4.617, 9.996, 6.282], [5.6, 1.878, 5.767], [1.66, 4.864, 8.548], [2.139, 3.711, 7.516], [1.043, 6.267, 12.089], [7.648, 7.39, 11.383], [6.462, 3.567, 11.569], [2.481, 9.209, 9.334], [7.954, 4.515, 6.025], [6.313, 6.586, 10.909], [3.749, 8.804, 8.462], [10.024, 2.492, 7.447], [2.183, 3.877, 5.895], [6.433, 2.986, 10.042], [4.959, 3.397, 7.841], [0.195, 9.413, 12.358], [9.433, 2.955, 11.478], [3.728, 3.622, 5.465], [8.817, 10.15, 6.161], [9.662, 0.844, 5.43], [1.021, 2.878, 5.299], [1.15, 9.013, 8.46], [5.234, 3.022, 12.481], [6.353, 6.45, 9.292], [2.187, 6.271, 7.953], [0.202, 3.849, 11.88], [3.679, 2.963, 13.004], [5.723, 0.973, 8.24], [9.47, 8.337, 9.778], [2.433, 0.211, 9.937], [6.803, 7.678, 8.312], [1.872, 5.429, 5.486], [10.202, 9.527, 8.944], [5.679, 7.827, 7.143], [3.104, 1.539, 12.338], [5.149, 3.364, 6.213], [10.038, 2.383, 5.819], [9.385, 9.998, 7.663], [8.171, 4.303, 7.641], [5.798, 0.552, 6.658], [4.135, 2.028, 10.017], [9.48, 3.697, 8.389], [8.848, 3.365, 5.279], [9.79, 1.509, 12.165], [4.233, 8.568, 6.948], [8.069, 8.704, 10.53], [9.244, 3.063, 9.859], [7.244, 10.468, 6.278], [8.555, 5.945, 5.509], [9.135, 7.288, 6.228], [2.764, 4.21, 12.529], [5.348, 2.356, 9.018], [8.223, 7.359, 7.587], [0.26, 7.228, 6.406], [1.817, 6.752, 6.441], [8.934, 8.699, 5.427], [9.846, -0.007, 11.579], [1.942, 1.226, 22.021], [6.217, 4.776, 18.344], [4.536, 2.977, 20.936], [0.996, 8.221, 18.372], [9.785, 6.476, 20.913], [4.806, 2.975, 18.726], [3.42, 4.725, 20.64], [4.771, 6.596, 18.673], [8.665, 4.727, 20.628], [3.905, 2.934, 16.641], [5.907, 2.981, 22.41], [8.349, 9.971, 22.446], [7.201, 1.225, 22.032], [9.977, 10.007, 18.803], [4.537, 6.478, 20.933], [2.31, 8.169, 14.847], [9.783, 9.976, 20.912], [3.094, 2.974, 22.457], [7.67, 4.877, 16.678], [2.578, 8.15, 16.972], [0.592, 7.464, 14.569], [7.202, 4.726, 22.03], [11.152, 2.976, 22.388], [1.946, 4.724, 22.023], [6.412, 2.989, 15.189], [2.724, 10.121, 15.287], [10.057, 8.215, 16.966], [5.947, 1.233, 20.451], [5.947, 8.227, 20.449], [8.35, 6.476, 22.444], [3.092, 6.477, 22.45], [4.801, 9.945, 18.813], [8.666, 8.226, 20.625], [11.194, 1.23, 20.431], [7.721, 1.224, 16.79], [10.394, 2.959, 18.677], [11.194, 8.23, 20.433], [1.967, 6.401, 18.588], [4.954, 1.152, 16.787], [7.203, 8.224, 22.028], [8.818, 6.541, 17.192], [8.35, 2.978, 22.446], [1.946, 8.227, 22.02], [4.929, 4.76, 16.79], [4.535, 9.98, 20.932], [5.906, 9.98, 22.404], [5.446, 10.075, 14.12], [3.091, 9.977, 22.454], [3.451, 10.195, 17.132], [9.971, 6.422, 18.84], [6.23, 1.218, 18.348], [7.294, 3.043, 18.223], [11.153, 6.478, 22.387], [5.906, 6.478, 22.409], [2.421, 4.33, 17.163], [6.164, 8.272, 18.336], [8.072, 9.727, 14.966], [3.42, 6.162, 17.157], [3.373, 6.474, 15.177], [11.241, 4.77, 18.24], [9.783, 2.977, 20.913], [0.736, 1.127, 18.231], [3.418, 1.229, 20.638], [11.194, 4.725, 20.435], [2.482, 1.633, 17.318], [3.421, 8.23, 20.64], [5.944, 4.731, 20.45], [10.349, 0.644, 16.51], [11.15, 9.982, 22.386], [8.665, 1.226, 20.635], [7.315, 6.501, 18.634], [8.831, 9.899, 16.971], [4.727, 6.395, 13.874], [3.786, 0.497, 14.067], [6.413, 8.945, 15.022], [10.325, 5.31, 16.572], [9.229, 2.938, 15.138], [7.82, 3.022, 16.171], [1.994, 9.985, 18.549], [3.241, 8.365, 13.062], [10.195, 1.347, 14.738], [5.161, 8.802, 16.511], [6.326, 7.437, 14.136], [11.073, 5.644, 14.875], [7.497, 8.07, 16.694], [1.41, 8.026, 11.928], [3.611, 2.743, 14.602], [10.1, 7.648, 13.054], [7.336, 9.94, 18.461]]}, "run_times": ["melt and quench of 2 cells with the learned potential PET-MAD, 64 runs (161 atoms): 2,930 to 5,419 s each on 4 vCPUs (AMD EPYC, Intel Xeon).", "r²SCAN relaxation, 127 runs (161 atoms): 95 to 744 s each on 16 vCPUs (AMD EPYC, Intel Xeon).", "HSE06 single point, 4 runs (161 atoms): 447 to 603 s each on 16 vCPUs (AMD EPYC, Intel Xeon)."]}